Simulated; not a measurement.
{"formula": "BaTb2S4", "space_group": "Pnma", "property": "point defect", "of": {"defect": "F on S's site", "site": ["S", "4c", 0.4791, 0.25, 0.2827]}, "method": {"name": "r²SCAN+rVV10 supercell at one k-point, searched from several starting structures in PBEsol, corrected for its size, and set against HSE06's band edges", "program": "VASP 6.6.1, with our DFT code for the band edges and the permittivity, and pydefect 0.10.1 for the correction"}, "notes": ["Charges from +1 to −1 were calculated, in a supercell of 84 atoms whose images lie 12.1 Å apart. There, at one mean-value k-point, away from Γ, VASP relaxed twelve defect structures with PBEsol, and then, with r²SCAN+rVV10, the best at each charge that the defect held. A relaxation stops, often at its first step in the second functional, once it is predicted to gain under 4 meV more in the first or 8 meV in the second, and that gain is counted. One that runs out of steps may have up to 50 meV left. The size correction (after Kumagai and Oba) uses a static permittivity of 13.7 to 15.5 by axis. Of three sites it is on the one that is lowest at a charge of +1, by 0.17 and 0.42 eV in PBEsol. Its other charges were started only there, and on another site its levels may differ. Of the four sites that S has, only three were calculated.", "The competing phases have Tb only as trivalent, so a real phase with another valence could raise the defect's least cost.", "The remaining notes are on the crystal's structure and ground state.", "Tb is calculated as trivalent, with its 4f electrons held in the core, so their moment and levels are left out. Its PAW file is pslibrary's, regenerated with an added f projector that was set by agreement with VASP.", "The gap in r²SCAN+rVV10 is usually too narrow, but the 4f levels that are left out, above all Pr's and Tb's, can really lie inside a wide gap, and make the real one narrower still."], "caution": "Some of these results are doubtful; see the notes after them.", "values": {"host_band_gap_eV": 2.58, "stable_charges": [1, 0], "transition_levels": [{"charges": "+1/0", "above_valence_band_eV": 2.55, "below_conduction_band_eV": 0.03, "kind": "shallow donor"}], "formation_energy_with_fermi_level_at_valence_band_top_eV": {"+1": -1.56, "0": 0.98}, "formation_energy_with_fermi_level_in_mid_gap_eV": -0.28, "growth_for_these_energies": {"favours_the_defect": "most", "chemical_potentials_from_elements_at_0_K_eV": {"F": -5.65, "S": -3.28}, "in_equilibrium_with": ["solid BaS from the Materials Project", "solid TbS from the Materials Project", "solid Ba₄Tb₃F₁₇ (structure by analogy)"]}}, "structure": {"cell": {"a": 12.22, "b": 4.044, "c": 14.525}, "sites": [["Ba", "4c", 0.2432, 0.25, 0.1614], ["Tb", "4c", 0.0697, 0.25, 0.392], ["Tb", "4c", 0.0781, 0.25, 0.8979], ["S", "4c", 0.0808, 0.25, 0.5781], ["S", "4c", 0.2916, 0.25, 0.8345], ["S", "4c", 0.3737, 0.25, 0.5229], ["S", "4c", 0.4791, 0.25, 0.2827]], "relaxed_in": "r²SCAN+rVV10", "starting_structure": "a calculated one from the Materials Project"}, "ground_state": {"method": "r²SCAN+rVV10", "program": "our DFT code", "energy_above_hull_meV_per_atom": 0, "magnetic_order_without_4f_moments": "none"}, "notes_on_the_results": {"notes": ["Aligned by the mean electrostatic potential, HSE06's valence-band top lies 0.36 eV below r²SCAN+rVV10's, and its conduction-band bottom 0.18 eV above r²SCAN+rVV10's, whose gap is 2.04 eV with the supercell's settings. The 4f electrons of Tb are held in the core, so any band edge, level or trapping that they would bring is left out. Unless it is said below, a deep level stays put while those edges move, so its depth changes by that edge's shift.", "The level (+1/0) is shallow: no deeper state of its electron was found by a search that began in PBEsol, and a hydrogen-like model with a calculated band mass of 0.49 free-electron masses binds it by roughly 0.032 eV.", "At a charge of +1, it has 2 Tb at 2.29 Å, where S had 3 Tb at 2.72 to 2.77 Å and 2 Ba at 3.33 to 3.38 Å (of which 2 Ba are now 3.54 to 3.63 Å away and 1 Tb is now 3.66 Å away), and lies 0.6 Å off the site.", "At a charge of −1 the extra electrons spread widely from each of the search's usual starting structures that settled in PBEsol, whose conduction band lies too low. So four distorted starting structures were relaxed again at a k-point where that band lies 0.69 eV higher. None gave a settled structure with those electrons localised in the gap. A DX centre isn't ruled out.", "F₂ is taken as no richer than at 1000 K and 1 bar, and all else is at 0 K. With the Fermi level less than 1.56 eV above the valence-band top its energy is below zero, so it would form until it had pushed the Fermi level back.", "Only the nearest neighbours are listed, so longer bonds may be left out. HSE06 often makes so wide a gap too narrow, by a few tenths of an eV or, in the widest, by over 2 eV, so levels may lie further from one edge or both than is given, and one just inside the true gap may be missed. The edges' error also passes into the formation energies of charged states, and of those with a shallow or localised carrier."], "on_the_method": {"known_error": "Twenty donors' levels were 0.15 eV from measured ones on average, but the seven deeper than 0.1 eV were 0.4 off and the worst 1.4; formation energies were 0.5 eV off for Schottky and Frenkel pairs, nearly all in halides, and a like calculation of neutral oxygen vacancies was 0.8 eV off."}}, "run_times": {"this_property": ["Our DFT code, r²SCAN single point (28 atoms, 12 k-points): 29 s on 4 vCPUs (Intel Xeon).", "Our DFT code, r²SCAN single point (28 atoms, 81 k-points): 12 s on 16 vCPUs (Intel Xeon).", "Our DFT code, r²SCAN single point with band energies (28 atoms, 12 k-points, bands at 45 k-points): 22 s on 16 vCPUs (Intel Xeon).", "Our DFT code, r²SCAN single point with band energies, 2 runs (28 atoms, bands at 4 k-points): 35 s (24 k-points) and 40 s (12 k-points) on 4 vCPUs (Intel Xeon).", "Our DFT code, HSE06 single point (28 atoms, 12 k-points): 2.6 min on 32 vCPUs (Intel Xeon).", "Our DFT code, r²SCAN DFPT Γ-point phonons, permittivity and Born charges with their ground state (28 atoms, 24 k-points, 160-point k-mesh for the field's response in a reduced basis): 34 min on 16 vCPUs (Intel Xeon).", "pydefect, finite-size charge corrections, 11 runs: 2 to 3 s each on 4 vCPUs (AMD EPYC), summing to 27 s.", "Its runs, timed or not, include those on the perfect crystal, and any on an element, but not those behind its hull of competing phases."]}}